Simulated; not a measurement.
{"formula": "YMnFeO5", "space_group": "Pbam", "property": "refractive index and optical absorption", "method": {"name": "r²SCAN+U by independent particles, moved to HSE06's gap, without excitons, local fields, phonons or spin–orbit coupling", "program": "dft", "known_error": "We have no test on magnets, and in our tests on 54 other crystals with direct gaps over 1.2 eV, it missed the refractive index measured below the gap by 3% on average."}, "notes": ["In a magnet one shift for all transitions is crude, and those within an ion's own shell, which colour many such crystals, are missing.", "The onsets share the error of HSE06's gap. In our tests on 44 magnetic insulators of 3d metals, HSE06 missed the measured gap, mostly an edge of absorption, by 0.7 eV on average, and was usually too wide.", "The remaining notes are on the crystal's structure and ground state.", "In our tests on oxides, the gap in r²SCAN with a U missed measured ones by 0.5 eV on average, and was about as often too wide as too narrow.", "r²SCAN+U can choose the wrong magnetic order, or give one to a crystal that really has none."], "values": {"refractive_index_at_long_wavelengths": 2.26, "electronic_permittivity": 5.1, "refractive_index_at_589_nm": 2.37, "refractive_index_at_589_nm_by_polarisation": {"along a": 2.25, "along b": 2.46, "along c": 2.38}, "birefringence_at_long_wavelengths": 0.163, "birefringence_at_589_nm": 0.207, "abbe_number": null, "onset_of_direct_absorption_at_1_per_μm_eV": 3.43, "onset_above_band_gap_eV": 1.02, "onset_of_direct_absorption_at_10_per_μm_eV": 3.7, "direct_absorption_at_589_nm_per_μm": 0, "efficiency_of_an_ideal_solar_cell_0.5_μm_thick_by_direct_absorption_percent": 1.2}, "structure": {"cell": {"a": 7.28, "b": 8.53, "c": 5.704}, "sites": [["Y", "4g", 0.1333, 0.3312, 0], ["Mn", "4e", 0, 0, 0.2502], ["Fe", "4h", 0.1092, 0.6465, 0.5], ["O", "4f", 0, 0.5, 0.2656], ["O", "4g", 0.1602, 0.0575, 0], ["O", "4h", 0.1495, 0.0686, 0.5], ["O", "8i", 0.1049, 0.7977, 0.2409]], "relaxed_in": "r²SCAN+U (U = 1.7 eV on Mn and 2.5 eV on Fe)", "starting_structure": "a calculated one from the Materials Project"}, "ground_state": {"method": "r²SCAN+U", "program": "dft", "energy_above_hull_meV_per_atom": 0, "magnetic_order": "ferrimagnetic"}, "notes_on_the_results": {"notes": ["Every transition is moved up by 1.02 eV, which makes the least direct gap 3.10 eV, as in HSE06. The band gap in HSE06 is 2.41 eV, and without a phonon or the flip of a spin nothing is absorbed between the two.", "The transition across r²SCAN+U's least direct gap, at Γ, is forbidden or nearly so: its Kane energy 2|p|²/m is under 0.01 eV. The first transition at that point whose mean Kane energy is 1 eV or more lies 1.10 eV higher.", "Direct absorption that is under 1 per μm, but can still matter in a thick piece, begins at the least direct gap of 3.10 eV.", "Some polarisation reaches 1 per μm at 3.29 eV, and at 3.65 eV all of them do, a spread of 0.36 eV. By axis, it is first reached at 3.65 eV along a, 3.42 eV along b and 3.29 eV along c. In between, the strongest absorption falls back to 0.68 per μm, at 3.39 eV.", "Up to 10 eV, the mean ε₂, smoothed, has peaks of 6.3 at 5.8 eV and 4.1 at 7.9 eV.", "The mean index rises by 0.0912 from 656 to 486 nm, for an Abbe number of 15.0, which doesn't count, since with the flip of a spin the crystal could absorb some of that light across its band gap.", "Sunlight (AM1.5G) offers 7.3 mA/cm² above the band gap of 2.41 eV, of which a film 500 nm thick on a mirror, with no reflection at its front, absorbs 0.7 by direct transitions. With only the radiative loss of a perfect absorber with that gap, a film's efficiency would be 1.2%."]}, "run_times": {"this_property": ["HSE06 single point with band energies (32 atoms, 24 k-points, bands at 7 k-points, spin-polarised): 89 s on 16 vCPUs (AMD EPYC).", "r²SCAN+U single point with independent-particle optics, 2 runs (32 atoms, 120 k-points, spin-polarised): 74 s (1 k-point for the optics, 103 empty bands) and 34 min (143 empty bands) on 16 vCPUs (AMD EPYC).", "Together these used 9.8 vCPU-hours."]}}